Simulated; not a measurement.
{"formula": "PrCo2Ge2", "space_group": "I4/mmm", "property": "electric field gradients and quadrupole couplings", "method": {"name": "r²SCAN", "program": "our DFT code", "known_error": "In our tests on 74 crystals, none a known magnet or with a U, 83 quadrupole couplings lay typically 10% from the measured ones, but small ones can be far off, and in four salts with nearly degenerate d orbitals Fe's Mössbauer splittings were mostly 1.6 to 3 times too large."}, "notes": ["The gradients are for atoms at rest. Vzz is the tensor's principal value of largest size. A coupling is the size of eQVzz/h, for the isotope's tabulated quadrupole moment Q (Stone, IAEA, INDC(NDS)-0833, 2021).", "The gradients are those of the magnetic state, whose order, uneven filling of the orbitals or slight distortion can give a site a gradient or an asymmetry that the structure's symmetry forbids. Where it makes a site's atoms differ, the largest is given. An NQR line leaves out the hyperfine field of that order, which would split it.", "In our tests on five metals of lanthanides with 4f in the core, each relaxed in both codes, our DFT code's and VASP's gradients at atoms other than the lanthanide and Pt differed by up to a quarter, and small ones and their asymmetries by more.", "Any hyperfine field from the 4f moments of Pr is left out.", "The remaining notes are on the crystal's structure and ground state.", "Pr is calculated as trivalent, with its 4f electrons held in the core, so their moment and levels are left out. Its PAW file is pslibrary's, regenerated with an added f projector that was set by agreement with VASP.", "r²SCAN can give a metal moments that are too large, or that the real one lacks, and can choose the wrong order."], "caution": "Some of these results are doubtful; see the notes after them.", "structure": {"cell": {"a": 4.106, "c": 10.023}, "sites": [["Pr", "2a", 0, 0, 0], ["Co", "4d", 0, 0.5, 0.25], ["Ge", "4e", 0, 0, 0.3644]], "relaxed_in": "r²SCAN", "starting_structure": "a calculated one from the Materials Project"}, "values": {"sites": {"Pr": {"Vzz_1e21_V_per_m2": null}, "Co": {"Vzz_1e21_V_per_m2": -2.7, "asymmetry": 0.95, "Vzz_axis": "along c", "isotope": "59Co", "quadrupole_coupling_size_MHz": 27.5, "highest_NQR_line_MHz": 5.31}, "Ge": {"Vzz_1e21_V_per_m2": 9.51, "asymmetry": 0.07, "isotope": "73Ge", "quadrupole_coupling_size_MHz": 45.1, "highest_NQR_line_MHz": 7.51}}}, "ground_state": {"method": "r²SCAN", "program": "our DFT code", "energy_above_hull_meV_per_atom": 0, "magnetic_order_without_4f_moments": "antiferromagnetic"}, "notes_on_the_results": {"notes": ["In 10²¹ V/m², Vzz comes out as −4.73 (asymmetry 0.35) at Pr. That isn't given as a value, since the 4f electrons are frozen as a round shell, which leaves out their own gradient.", "By Löwdin's projections, Co's d orbitals hold 7.91 electrons, and dxy + dx²−y² − (dxz + dyz)/2 − dz² is −0.15, with z along the axis of Vzz. These counts move charge from anions to cations, so they compare only between sites with like neighbours, and to about 0.03 electron. A positive imbalance makes Vzz more positive, but uneven p orbitals, which aren't counted, often outweigh it.", "At Ge, a coarser mesh of k-points may change the gradient by up to a quarter, or by 0.04 × 10²¹ V/m² where it is small.", "Where the asymmetry is near 1, Vzz's sign and axis say little.", "The remaining notes are on the crystal's structure and ground state.", "In its magnetic order, a distortion strains the crystal by up to 1.2%, which is averaged out in the structure that is given."]}, "run_times": {"this_property": ["Our DFT code, r²SCAN single point with electric field gradients, 2 runs (10 atoms, spin-polarised): 82 s (1,152 k-points) and 1.7 min (2,352 k-points) on 16 vCPUs (AMD EPYC).", "Our DFT code, r²SCAN single point (10 atoms, 576 k-points, spin-polarised): 48 s on 16 vCPUs (AMD EPYC).", "Together these used 62 vCPU-minutes."]}}